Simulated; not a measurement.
{"formula": "C18H18N4O4", "space_group": "P-1", "property": "refractive index and optical absorption", "method": {"name": "r²SCAN+rVV10 by independent particles, moved to HSE06's gap, without excitons, local fields, phonons or spin–orbit coupling", "program": "dft", "known_error": "In our tests on three crystals of molecules or rare-gas atoms the refractive index was 6 to 9% too high, partly because their relaxed cells are denser than the measured ones."}, "notes": ["Local fields, which are strong in a molecule or a molecular ion, would lower the index most along its bonds, and can halve the birefringence, though they hardly changed a carbonate's.", "The onsets rest on HSE06's gap, which is too narrow in such crystals, and leave out excitons, which lower a real edge and so take back much of that error, or reverse it. In our two tests, that gap lay 0.3 and 0.4 eV above the measured edge of absorption.", "Coordinates of k are in the reciprocal axes of the conventional cell.", "The remaining notes are on the crystal's structure and ground state.", "In a crystal of molecules, the gap in r²SCAN+rVV10 was typically 35 to 45% narrower than by G₀W₀ in our tests."], "values": {"refractive_index_at_long_wavelengths": 1.85, "electronic_permittivity": 3.44, "refractive_index_at_589_nm": 1.94, "refractive_index_at_589_nm_by_polarisation": {"at 22° from b": 1.54, "at 50° from a": 1.95, "at 37° from c": 2.27}, "birefringence_at_long_wavelengths": 0.587, "birefringence_at_589_nm": 0.728, "abbe_number": 12, "onset_of_direct_absorption_at_1_per_μm_eV": 3.43, "onset_above_band_gap_eV": 0.04, "onset_of_direct_absorption_at_10_per_μm_eV": 3.75, "direct_absorption_at_589_nm_per_μm": 0, "efficiency_of_an_ideal_solar_cell_0.5_μm_thick_by_direct_absorption_percent": 1.5}, "structure": {"cell": {"a": 7.005, "b": 7.006, "c": 9.128, "alpha": 83.27, "beta": 78.32, "gamma": 64.23}, "sites": [["C", "2i", 0.0342, 0.0909, 0.4863], ["C", "2i", 0.1452, 0.7013, 0.5574], ["C", "2i", 0.251, 0.2961, 0.0552], ["C", "2i", 0.3175, 0.7744, 0.9748], ["C", "2i", 0.3343, 0.3028, 0.1785], ["C", "2i", 0.3764, 0.718, 0.6993], ["C", "2i", 0.3868, 0.254, 0.9177], ["C", "2i", 0.3981, 0.7815, 0.0993], ["C", "2i", 0.451, 0.7316, 0.8347], ["H", "2i", 0.0799, 0.1179, 0.587], ["H", "2i", 0.0933, 0.5728, 0.5672], ["H", "2i", 0.0854, 0.3207, 0.0669], ["H", "2i", 0.1766, 0.05, 0.3988], ["H", "2i", 0.151, 0.8013, 0.9854], ["H", "2i", 0.2311, 0.3371, 0.2869], ["H", "2i", 0.2877, 0.6612, 0.4688], ["H", "2i", 0.2968, 0.815, 0.2082], ["H", "2i", 0.4895, 0.707, 0.5945], ["O", "2i", 0.1111, 0.2754, 0.8051], ["O", "2i", 0.4229, 0.2009, 0.6667], ["N", "2i", 0.1955, 0.7155, 0.7011], ["N", "2i", 0.3012, 0.2431, 0.7877]], "relaxed_in": "r²SCAN+rVV10", "starting_structure": "a measured one from the Crystallography Open Database"}, "ground_state": {"method": "r²SCAN+rVV10", "program": "dft", "energy_above_hull_meV_per_atom": 356, "magnetic_order": "none"}, "notes_on_the_results": {"notes": ["Every transition is moved up by 1.00 eV, which makes the least direct gap 3.43 eV, as in HSE06. The band gap in HSE06 is 3.40 eV, and without phonons nothing is absorbed between the two.", "The transition across r²SCAN+rVV10's least direct gap, at the zone-boundary point k = (0.5, 0.5, 0.5), is weak: its Kane energy 2|p|²/m is 0.20 eV, as a mean over polarisations. The first transition at that point whose mean Kane energy is 1 eV or more lies 0.43 eV higher.", "Some polarisation reaches 1 per μm at 3.43 eV, and at 3.71 eV all of them do, a spread of 0.28 eV. The first polarisation lies at 23° from c and the last at 24° from b, 77° apart.", "Up to 10 eV, the mean ε₂, smoothed by 0.1 eV, has peaks of 8.3 at 4.0 eV, 3.0 at 6.3 eV, 1.7 at 6.9 eV and 1.5 at 7.8 eV.", "The remaining notes are on the crystal's structure and ground state.", "Its volume ends 5% smaller than in the measured structure from which it began. The calculation leaves out thermal and zero-point expansion."]}, "run_times": {"this_property": ["HSE06 single point with band energies (44 atoms, 32 k-points, bands at 5 k-points): 41 s on 32 vCPUs (Intel Xeon).", "r²SCAN+rVV10 single point with independent-particle optics (44 atoms, 48 k-points, 168 bands, k·p interpolation between the k-points): 31 s on 16 vCPUs (Intel Xeon).", "r²SCAN+rVV10 single point with independent-particle optics (44 atoms, 48 k-points, 1 k-point for the optics, 56 empty bands): 32 s on 16 vCPUs (Intel Xeon).", "Together these used 39 vCPU-minutes."]}}